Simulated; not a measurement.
{"formula": "BaPd2Se4", "space_group": "P2_1/m", "property": "Seebeck coefficient against doping and temperature", "of": {"carriers": "electrons"}, "method": {"name": "Boltzmann equation at a constant relaxation time, on HSE06's bands with spin–orbit coupling, as our own script fitted them to its levels and r²SCAN's", "program": "The DFT code and BoltzTraP2 26.3.1", "known_error": "In our tests on 16 doped crystals with gaps under 1 eV in r²SCAN, it missed 66 measured coefficients by 20 μV/K in the median, and nine in ten by under 70."}, "notes": ["BoltzTraP2 interpolated the bands from 237 k-points that symmetry leaves distinct, and misses further points near the edges by about 1 meV.", "Each mass is that of one parabolic band with as many electrons and the same conductivity or Seebeck coefficient. Those are of the electrons alone, and count the undoped crystal's own among them.", "The values without an axis are for grains of all orientations side by side. In so low a symmetry the axes are the conductivity's principal ones, which are found anew at each doping and temperature.", "While one sign of carrier conducts, the coefficient depends on how the relaxation time changes with energy, and not on its length. The second set of values has scattering in proportion to the density of states, which in doped crystals missed measurements by more, nearly always falling short, and sometimes had the wrong sign.", "The highest power factor is sought among the dopings of 10¹⁷ to 10²¹ per cm³ that give the coefficient the carriers' own sign, and leave the Fermi level within 0.5 eV of the gap.", "Doping only moves the Fermi level in the static crystal's bands, which is crude at 10²¹ per cm³. Phonon drag and polarons are left out, and whether the crystal can be so doped or so heated isn't calculated."], "caution": "Some of these results are doubtful; see the notes after them.", "structure": {"cell": {"a": 6.961, "b": 7.073, "c": 7.579, "beta": 110.27}, "sites": [["Ba", "2e", 0.2805, 0.25, 0.4882], ["Pd", "2a", 0, 0, 0], ["Pd", "2e", 0.5192, 0.25, 0.0143], ["Se", "2e", 0.0443, 0.25, 0.7938], ["Se", "2e", 0.7863, 0.25, 0.4849], ["Se", "4f", 0.3724, 0.0018, 0.1533]], "relaxed_in": "r²SCAN+rVV10", "starting_structure": "a calculated one, made by putting other elements into a structure from the Materials Project or the Crystallography Open Database and relaxing it with the learned potential PET-OMat"}, "values": {"net_doping_per_cm3": [1e+18, 1e+19, 1e+20, 1e+21], "seebeck_coefficient_microvolt_per_K": {"300 K": [-449, -254, -88, -17], "600 K": [-533, -336, -152, -33], "900 K": [-570, -386, -196, -51]}, "seebeck_coefficient_with_scattering_by_density_of_states_microvolt_per_K": {"300 K": [-408, -216, -61, 3], "600 K": [-490, -293, -114, 4], "900 K": [-531, -339, -151, 0]}, "seebeck_coefficient_by_axis_microvolt_per_K": {"best conducting": {"300 K": [-444, -250, -86, -17], "600 K": [-529, -332, -149, -33], "900 K": [-570, -382, -192, -47]}, "second": {"300 K": [-446, -251, -98, -20], "600 K": [-548, -351, -164, -40], "900 K": [-586, -400, -208, -59]}, "third": {"300 K": [-464, -268, -85, -12], "600 K": [-529, -332, -148, -23], "900 K": [-548, -381, -192, -52]}}, "conductivity_over_relaxation_time_1e18_per_ohm_m_s": {"300 K": [0.046, 0.46, 4.5, 35], "600 K": [0.045, 0.45, 4.4, 33], "900 K": [0.044, 0.43, 4.2, 30]}, "conductivity_over_relaxation_time_by_axis_1e18_per_ohm_m_s": {"best conducting": {"300 K": [0.08, 0.79, 7.5, 54], "600 K": [0.075, 0.75, 7.2, 52], "900 K": [0.072, 0.71, 6.8, 47]}, "second": {"300 K": [0.029, 0.29, 3.2, 30], "600 K": [0.031, 0.31, 3.3, 29], "900 K": [0.033, 0.32, 3.2, 27]}, "third": {"300 K": [0.028, 0.29, 2.8, 20], "600 K": [0.028, 0.28, 2.7, 18], "900 K": [0.027, 0.26, 2.5, 17]}}, "undoped_seebeck_coefficient_microvolt_per_K": {"600 K": -254, "900 K": -264}, "undoped_seebeck_coefficient_with_scattering_by_density_of_states_microvolt_per_K": {"600 K": -657, "900 K": -523}, "undoped_seebeck_coefficient_by_axis_microvolt_per_K": {"best conducting": {"600 K": -374, "900 K": -358}, "second": {"600 K": 194, "900 K": 61}, "third": {"600 K": -650, "900 K": -474}}, "undoped_conductivity_over_relaxation_time_1e18_per_ohm_m_s": {"600 K": 0.00014, "900 K": 0.0084}, "undoped_conductivity_over_relaxation_time_by_axis_1e18_per_ohm_m_s": {"best conducting": {"600 K": 0.00021, "900 K": 0.013}, "second": {"600 K": 0.00013, "900 K": 0.0072}, "third": {"600 K": 8.2e-05, "900 K": 0.0055}}, "undoped_carriers_of_each_sign_per_cm3": {"600 K": 2000000000000000.0, "900 K": 1.4e+17}, "fermi_level_above_the_conduction_band_bottom_eV": {"300 K": [-0.07, -0.01, 0.1, 0.48], "600 K": [-0.2, -0.07, 0.08, 0.46], "900 K": [-0.34, -0.16, 0.05, 0.44]}, "conductivity_mass_in_electron_masses": {"300 K": [0.62, 0.62, 0.63, 0.82], "600 K": [0.63, 0.63, 0.65, 0.86], "900 K": [0.66, 0.66, 0.67, 0.93]}, "seebeck_mass_in_electron_masses": {"300 K": [0.71, 0.7, 0.67, 0.56], "600 K": [0.68, 0.68, 0.67, 0.55], "900 K": [0.67, 0.67, 0.67, 0.58]}, "highest_power_factor_over_relaxation_time_1e10_W_per_m_K2_s": {"300 K": 3.9, "600 K": 10, "900 K": 17}, "doping_at_that_power_factor_per_cm3": {"300 K": 4e+19, "600 K": 1e+20, "900 K": 2e+20}, "seebeck_coefficient_at_that_power_factor_microvolt_per_K": {"300 K": -141, "600 K": -142, "900 K": -148}, "gap_of_these_bands_eV": 1.09}, "ground_state": {"method": "r²SCAN+rVV10", "program": "dft", "energy_above_hull_meV_per_atom": 0, "magnetic_order": "none"}, "notes_on_the_results": {"notes": ["The bands are r²SCAN's, corrected by a fit to HSE06's own levels at 48 k-points. Near the edges the fit misses a point that is left out of it by about 13 meV, on average.", "The bands have a gap of 1.09 eV, against a gap of 0.66 eV in r²SCAN with spin–orbit coupling.", "Within 0.3 eV of their bottom, the conduction bands have minima at the zone-boundary point k = (0.5, 0, −0.5) (one valley). Here k is in the reciprocal axes of the conventional cell. Near the valence band's top the fit misses one of HSE06's own levels by 28 meV. Valleys with a barrier of under 15 meV between them count as one.", "The undoped crystal's own electrons and holes change the coefficient by 10 μV/K or more up to 10¹⁸ per cm³ at 900 K, and the second set's often at heavier doping and lower temperature too. Those values hang on the gap, and on giving electrons and holes the same relaxation time.", "The undoped values hang on the gap, and the coefficient above all on the assumption that electrons and holes have the same relaxation time. At 600 K they hold only for a perfect crystal, since a real one's defects can outnumber so few carriers. At 600 K the coefficient can be tens of μV/K off, since the sums count no state over 18 kT from the Fermi level. At 300 K the gap is too wide for the sums to give them.", "The remaining notes are on the crystal's structure and ground state.", "At its size, the gap in r²SCAN+rVV10 is typically 20 to 40% too narrow, by our tests, and can be under half the real one."]}, "run_times": {"this_property": ["r²SCAN single point (14 atoms, 30 k-points): 16 s on 4 vCPUs (AMD EPYC).", "r²SCAN single point (14 atoms, 120 k-points): 14 s on 16 vCPUs (AMD EPYC).", "r²SCAN single point with band energies, 2 runs (14 atoms, 72 k-points): 12 s (bands at 22 k-points) and 22 s (bands at 128 k-points) on 16 vCPUs (AMD EPYC).", "r²SCAN+SOC single point with band energies, 7 runs (14 atoms, 48 k-points): from 40 s (bands at 4 k-points) to 2.8 min (bands at 69 k-points) on 16 vCPUs (Intel Xeon), summing to 12 min.", "Gaussian-process model of a hybrid's correction to the bands, 4 runs: 2 s each on 4 vCPUs (AMD EPYC), summing to 8 s.", "HSE06+SOC single point with band energies, 6 runs (14 atoms, 12 k-points, light settings): from 85 s (bands at 6 k-points) to 2.1 min (bands at 9 k-points) on 32 vCPUs (Intel Xeon), summing to 11 min.", "BoltzTraP2, band interpolation and Boltzmann transport (14 atoms, 11 bands, 237 irreducible k-points): 4 s on 4 vCPUs (AMD EPYC).", "BoltzTraP2, band interpolation and search for valleys (14 atoms, 11 bands, 237 irreducible k-points): 2 s on 4 vCPUs (AMD EPYC).", "Together these used 9.0 vCPU-hours."]}}